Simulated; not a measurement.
{"formula": "C8H8ClN3S", "space_group": "P-1", "property": "spin–orbit splittings at the band edges", "method": {"name": "r²SCAN with spin–orbit coupling", "program": "dft", "known_error": "In our tests on 11 semiconductors with no atom heavier than tellurium, r²SCAN's split-off energies were typically 5% under the measured ones (in Carrier and Wei, arXiv:cond-mat/0403409), while its gaps are usually too narrow, and its spin splittings have had only one test against measurement (Sakano et al., arXiv:1205.3005)."}, "notes": ["The bands, and so the gap, were made self-consistent with spin–orbit coupling, with no atom moved.", "The crystal has an inversion, which with time reversal keeps every level twofold, so no band's spins are split.", "Coordinates of k are in the reciprocal axes of the conventional cell.", "The remaining notes are on the crystal's structure and ground state.", "In a crystal of molecules, the gap in r²SCAN+rVV10 was typically 35 to 45% narrower than by G₀W₀ in our tests."], "values": {"r²SCAN_gap_without_the_coupling_eV": 2.63, "r²SCAN_gap_with_the_coupling_eV": 2.63, "valence_top_at": "zone-boundary point k = (0, 0.5, 0.5)", "conduction_bottom_at": "near k = (0.48, 0.33, 0)", "valence_spin_splitting_meV": 0, "valence_spin_splitting_coefficient_α_eV_Å": 0, "conduction_spin_splitting_meV": 0, "conduction_spin_splitting_coefficient_α_eV_Å": 0}, "structure": {"cell": {"a": 5.604, "b": 7.644, "c": 11.117, "alpha": 84.54, "beta": 76.42, "gamma": 78.2}, "sites": [["C", "2i", 0.033, 0.1673, 0.2894], ["C", "2i", 0.1783, 0.3084, 0.0799], ["C", "2i", 0.2265, 0.1939, 0.1811], ["C", "2i", 0.3387, 0.8809, 0.9251], ["C", "2i", 0.3676, 0.3279, 0.9774], ["C", "2i", 0.3917, 0.7664, 0.0239], ["C", "2i", 0.4183, 0.3162, 0.4458], ["C", "2i", 0.4693, 0.0981, 0.1762], ["H", "2i", -0.0105, 0.3789, 0.0817], ["H", "2i", 0.0785, 0.0543, 0.3533], ["H", "2i", 0.1514, 0.9542, 0.927], ["H", "2i", 0.1903, 0.5478, 0.4064], ["H", "2i", 0.3133, 0.9077, 0.549], ["H", "2i", 0.3304, 0.4137, 0.898], ["H", "2i", 0.499, 0.5139, 0.3182], ["H", "2i", 0.5093, 0.006, 0.2528], ["N", "2i", 0.1836, 0.73, 0.6894], ["N", "2i", 0.348, 0.7804, 0.5875], ["N", "2i", 0.3641, 0.4712, 0.3848], ["S", "2i", 0.211, 0.2353, 0.5642], ["Cl", "2i", 0.1557, 0.7423, 0.1536]], "relaxed_in": "r²SCAN+rVV10", "starting_structure": "a measured one from the Crystallography Open Database"}, "ground_state": {"method": "r²SCAN+rVV10", "program": "dft", "energy_above_hull_meV_per_atom": 273, "magnetic_order": "none"}, "notes_on_the_results": {"notes": ["Without the coupling, neither edge is a threefold level that lies clear of the other bands, so no split-off energy is given."]}, "run_times": {"this_property": ["r²SCAN single point, 2 runs (42 atoms): 7 s (24 k-points) and 17 s (100 k-points) on 16 vCPUs (AMD EPYC).", "r²SCAN single point with band energies, 4 runs (42 atoms, 24 k-points): from 7 s to 20 s (both of those: bands at 15 k-points) on 16 vCPUs, summing to 57 s.", "r²SCAN+SOC single point with band energies (42 atoms, 24 k-points, with a search for the band edges over many further k-points): 21 s on 16 vCPUs (AMD EPYC).", "Together these used 27 vCPU-minutes."]}}